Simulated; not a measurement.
{"formula": "Pd5SiBi", "space_group": "P4/mmm", "property": "orbital make-up of the electronic states", "method": {"name": "r²SCAN, with Löwdin's projections of the states", "program": "our DFT code", "known_error": "In our tests on 61 crystals, our DFT code and VASP agreed within 0.05 eV on a centre and 1 point on a share nine times in ten, but another choice of orbitals often changes a share by 10 to 60% of itself, and typically moves a centre by 0.1 eV, or by 0.3 for an early metal's d and 0.7 for a metal's p."}, "notes": ["Our DFT code projects the states on free atoms' orbitals, made orthogonal by Löwdin's method, and our own script averages over energy, so counts and shares are approximate.", "A shell's centre is the mean energy of the middle 80% of its filled states, over all its element's atoms, and its marks are the means around their 10% and 90% points. Its count includes its share of the bonds, so a formally empty shell has one too.", "Energies are from the Fermi level, and states are counted down to −12 eV, or −17 for Si 3p, Bi 6s and Bi 6p. A shell may have gaps between its marks, so its centre is a mean and needn't be a level. Weight in a distant band can pull a mark far out, and the centre too.", "Densities of states are of both spins, and are converged to about 5%, except beside narrow peaks and in dips. Those at the Fermi level are averaged over about 0.1 eV, so beside a steep edge they take in its tail.", "The rest of the states lies in shells that aren't named, such as most elements' outer s, or in no orbital, as between the atoms. Most metals' empty p shells aren't projected on, so their neighbours' counts and shares take in part of that weight.", "These states are calculated without spin–orbit coupling, which would split Bi 6p."], "structure": {"cell": {"a": 4.004, "c": 7.156}, "sites": [["Pd", "1a", 0, 0, 0], ["Pd", "4i", 0, 0.5, 0.3041], ["Si", "1b", 0, 0, 0.5], ["Bi", "1c", 0.5, 0.5, 0]], "relaxed_in": "r²SCAN", "starting_structure": "a calculated one, made by putting other elements into a structure from the Materials Project or the Crystallography Open Database and relaxing it with the learned potential PET-OMat"}, "values": {"filled_shells": {"Pd 4d": {"electrons_per_atom": 9.3, "centre_eV": -3.25, "lower_mark_eV": -5.3, "upper_mark_eV": -1.6}, "Si 3p": {"electrons_per_atom": 2.7, "centre_eV": -4.43, "lower_mark_eV": -6.2, "upper_mark_eV": -1.2}, "Bi 6s": {"electrons_per_atom": 1.7, "centre_eV": -11.45, "lower_mark_eV": -12.7, "upper_mark_eV": -3.1}, "Bi 6p": {"electrons_per_atom": 3.1, "centre_eV": -4.39, "lower_mark_eV": -6.3, "upper_mark_eV": -0.8}}, "states_at_the_fermi_level_per_eV_per_atom": 0.38, "mean_states_per_eV_per_atom_in_ranges_from_the_fermi_level": {"−1.5 to 0 eV": 0.47, "−0.3 to 0 eV": 0.32, "0 to 0.3 eV": 0.4, "0 to 1.5 eV": 0.39}, "shares_at_the_fermi_level_percent": {"Pd 4d": 48, "Bi 6p": 29, "Si 3p": 5, "Bi 6s": 2, "the rest": 16}, "states_at_the_fermi_level_per_eV_per_atom_of_its_element": {"Pd 4d": 0.25, "Si 3p": 0.14, "Bi 6s": 0.051, "Bi 6p": 0.75}}, "ground_state": {"method": "r²SCAN", "program": "our DFT code", "energy_above_hull_meV_per_atom": 3, "magnetic_order": "none"}, "notes_on_the_results": {"notes": ["Within 1.5 eV of the Fermi level the density of states, per eV and atom and averaged over about 0.1 eV, is highest (1.09) at the lower end of that range. Within 1.5 eV of the Fermi level it is lowest (0.14) at −0.55 eV."]}, "run_times": {"this_property": ["Our DFT code, r²SCAN single point with density of states (7 atoms, 405 k-points, 2,304-point k-mesh for the density of states): 31 s on 4 vCPUs (AMD EPYC)."]}}